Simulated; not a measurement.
{"formula": "K4SrU3O12", "space_group": "Im-3m", "property": "surface energy and band edges", "of": {"face": "(1 1 0)", "terminations": ["2 O, with K2U2O2 at 1.36 Å beneath it as cut", "2 O, with K2SrUO2 at 1.54 Å beneath it as cut"]}, "method": {"name": "r²SCAN on a slab", "program": "dft"}, "notes": ["The cut parts a slightly buckled plane of atoms, and a face that ends in the whole plane can have very different values.", "The cut breaks 22.4 K–O (3.08 to 3.09 Å), 3.7 Sr–O (2.42 Å) and 3.7 U–O (2.18 Å) bonds per nm², for the two new faces together.", "The slab's two sides differ, so its energy and stress are their means, and any pair of numbers is in the order of the terminations.", "The slab is bare and stoichiometric. A learned potential (PET-OMat) chose its cut.", "The values leave out spin–orbit coupling.", "The remaining notes are on the crystal's structure and ground state.", "Where empty 5f levels set the gap, that in r²SCAN can be far narrower than a hybrid functional's, and we haven't tested it against measurement.", "With spin–orbit coupling a gap in r²SCAN is usually too narrow, so it needn't be nearer the real one than the gap without."], "caution": "Some of these results are doubtful; see the notes after them.", "structure": {"cell": {"a": 8.702}, "sites": [["K", "8c", 0.25, 0.25, 0.25], ["Sr", "2a", 0, 0, 0], ["U", "6b", 0, 0.5, 0.5], ["O", "12d", 0.25, 0, 0.5], ["O", "12e", 0.2785, 0, 0]], "relaxed_in": "r²SCAN", "starting_structure": "a measured one from the Crystallography Open Database", "slab": {"atoms": 60, "thickness_A": 18.5, "surface_cell": {"a": 7.54, "b": 7.54, "gamma": 109.5}}}, "values": {"mean_surface_energy_J_per_m2": null, "ionisation_energy_eV": null, "electron_affinity_eV": null}, "ground_state": {"method": "r²SCAN", "program": "dft", "energy_above_hull_meV_per_atom": 0, "magnetic_order": "none"}, "notes_on_the_results": {"notes": ["As cut, the slab has an electric field inside, from a polar cut or from charge that passes between its sides, and it wasn't relaxed. Another termination of this face needn't have one. Such a field tilts a slab's levels, and makes its energy depend on its thickness. So its figures are unreliable, and none is given as a value."], "on_the_method": {"known_error": "None applies, since it gives no value."}}, "run_times": {"this_property": ["The learned potential PET-OMat, first guess at the structure, which DFT may not use (20 atoms): 9 s on 4 vCPUs (AMD EPYC).", "The learned potential PET-OMat, screening and relaxations of candidate slabs, 5 runs (at most 128 atoms): from 1.9 min (1 face) to 7.2 min (8 faces) on 16 vCPUs, summing to 21 min.", "r²SCAN single point, 22 runs: from 19 s (20 atoms, 78 k-points) to 12 min (100 atoms, 40 k-points, cell with vacuum) on 16 vCPUs (AMD EPYC), summing to 62 min.", "r²SCAN single point, 6 runs: from 13 s (20 atoms, 54 k-points) to 54 s (60 atoms, 4 k-points, cell with vacuum) on 4 vCPUs (AMD EPYC), summing to 2.8 min.", "r²SCAN relaxation in a fixed cell, 5 runs (cell with vacuum): from 28 s (60 atoms, 4 k-points, 5 steps) to 2.1 min (120 atoms, 2 k-points, 9 steps) on 16 vCPUs (AMD EPYC), summing to 5.4 min.", "r²SCAN single point with band energies, 2 runs (100 atoms, 9 k-points, cell with vacuum): 74 s (bands at 10 k-points) and 1.7 min (bands at 16 k-points) on 16 vCPUs (AMD EPYC).", "r²SCAN single point with band energies (20 atoms, 3×3×3 k-mesh, bands at 1 k-point): 10 s on 4 vCPUs (AMD EPYC).", "HSE06 single point with band energies (20 atoms, 3×3×3 k-mesh, bands at 1 k-point): 39 s on 16 vCPUs (AMD EPYC).", "HSE06 single point, 2 runs (60 atoms, 4 k-points, cell with vacuum): 14 to 43 min each on 16 vCPUs (AMD EPYC).", "Together these used 40 vCPU-hours.", "These runs were for 9 cuts of its faces together."]}}